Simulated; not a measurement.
{"formula": "CaAl2Si2O8", "space_group": "P2_1", "property": "spin–orbit splittings at the band edges", "method": {"name": "r²SCAN with spin–orbit coupling", "program": "dft", "known_error": "In our tests on 11 semiconductors with no atom heavier than tellurium, r²SCAN's split-off energies were typically 5% under the measured ones (in Carrier and Wei, arXiv:cond-mat/0403409), while its gaps are usually too narrow, and its spin splittings have had only one test against measurement (Sakano et al., arXiv:1205.3005)."}, "notes": ["The bands, and so the gap, were made self-consistent with spin–orbit coupling, with no atom moved.", "The remaining notes are on the crystal's structure and ground state.", "The gap in r²SCAN is typically 20 to 30% too narrow, by our tests."], "structure": {"cell": {"a": 4.85, "b": 8.586, "c": 8.233, "beta": 90.25}, "sites": [["Ca", "2a", 0.1368, 0, 0.2501], ["Al", "2a", 0.1006, 0.6681, 0.4356], ["Al", "2a", 0.3988, 0.3711, 0.0708], ["Si", "2a", 0.0949, 0.6824, 0.0486], ["Si", "2a", 0.3894, 0.3587, 0.4494], ["O", "2a", 0.0023, 0.1725, 0.7655], ["O", "2a", 0.1728, 0.2106, 0.0681], ["O", "2a", 0.1895, 0.2054, 0.442], ["O", "2a", 0.2186, 0.5003, 0.5379], ["O", "2a", 0.2318, 0.5263, 0.9701], ["O", "2a", 0.3046, 0.8309, 0.0418], ["O", "2a", 0.339, 0.8228, 0.4405], ["O", "2a", 0.4758, 0.411, 0.2704]], "relaxed_in": "r²SCAN", "starting_structure": "a calculated one from the Open Quantum Materials Database"}, "values": {"r²SCAN_gap_without_the_coupling_eV": 5.48, "r²SCAN_gap_with_the_coupling_eV": 5.48, "valence_top_at": "Γ", "conduction_bottom_at": "Γ", "valence_spin_splitting_meV": 0, "valence_spin_splitting_coefficient_α_eV_Å": "under 0.05", "conduction_spin_splitting_meV": 0, "conduction_spin_splitting_coefficient_α_eV_Å": "under 0.05"}, "ground_state": {"method": "r²SCAN", "program": "dft", "energy_above_hull_meV_per_atom": 4, "magnetic_order": "none"}, "notes_on_the_results": {"notes": ["Without the coupling, neither edge is a threefold level that lies clear of the other bands, so no split-off energy is given.", "Spins at the valence edge: the band's two branches lie within 1 meV of each other. Near Γ they have no splitting that is linear in k, or one with a coefficient under 0.05 eV Å. The fit gives about 0.005, which is too small to be resolved here.", "Spins at the conduction edge: the band's two branches lie within 1 meV of each other. Near Γ they have no splitting that is linear in k, or one with a coefficient under 0.05 eV Å."]}, "run_times": {"this_property": ["r²SCAN+SOC single point with band energies (26 atoms, 36 k-points, with a search for the band edges over many further k-points): 2.1 min on 16 vCPUs (AMD EPYC)."]}}